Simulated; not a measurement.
{"material": "amorphous SiO₂/largely crystalline HfO₂ with an oxide layer of 50% Dy and 50% Gd, at 3.6×10¹⁴ cations/cm²", "family": "thinner and thicker dipole layers between amorphous silica and largely crystalline hafnia", "design": {"dopant": "Dy", "codopant": "Gd", "share": 50, "cations": 4}, "added_cations_1e14_per_cm2": {"Dy": 1.81, "Gd": 1.81}, "method": "Learned potentials made this structure. NEP89 quenched the two films, and PET-MAD relaxed them, and then, with every mass set to 25 u, melted the middle of the stack at 5000 K, held it at 3200 K for 4.5 ps, cooled it to 1400 K in 9 ps and then to 100 K, and relaxed it. r²SCAN in VASP at 420 eV (PAW, Γ point, dipole correction) then relaxed it for up to 12 steps, towards 0.12 eV/Å. Atoms tagged 0 stayed where the potentials put them, and those tagged 2 moved as one body. A threshold shift is the vacuum step of a blank, which is the same stack with a layer of HfO₂, less this stack's. The learned potential is poor for open 4f shells, so it melted Y in place of Dy, and only the DFT relaxation tells the two apart. There Dy is trivalent, with its 4f electrons held in the core, so their levels are left out of the gap. The learned potential is poor for open 4f shells, so it melted Y in place of Gd, and only the DFT relaxation tells the two apart. There Gd is trivalent, with its 4f electrons held in the core, so their levels are left out of the gap. Our DFT code has no PAW file of Eu, Gd or Yb with 4f in the core, so VASP calculated these cells. The undoped ones are our DFT code's. The blank's layer has as many cations as this one. What HSE06 adds to the blank is taken from a blank with eight. No cell was tested for whether bonds still join the silica to the hafnia.", "check_against_measurements": "At this dose the method failed its check. With La, Al and Y, mean shifts from the blank were 0.165 V off, where predicting no shift gives 0.166, though the three came out in the measured order. From the stack with no layer, which wasn't the check's zero, they were 0.05 V off. The measured values were interpolated or scaled from other doses, and the other elements and quantities are unchecked at this one. Measured with Dy alone, in other stacks: about −0.25 V from a 1 nm cap, of which an unknown share reached the interface (Van Elshocht et al., Journal of Vacuum Science and Technology B 27, 209, 2009). Measured with Gd alone, in other stacks: about −0.35 V from a cap of unknown dose, though +0.11 V without the gate's silicon overlayer (Caraveo-Frescas et al., Applied Physics Letters, 2012).", "limits": "There is no silicon channel, gate metal or fixed charge, and the layer was put at the interface by hand. The potentials have no explicit long-range electrostatics. PET-MAD's energies favour large dipoles more than r²SCAN's do, so it probably exaggerates differences between layers. The slab's free faces can set its gap. The melt's height is fixed by an assumed volume for each oxide, which the added thickness mostly repeats.", "note": "This is one small glass. Its step scatters from glass to glass by 0.6 to 1.2 V, depending on the layer, so only the mean of many is a prediction. A state's shares are of its weight inside VASP's PAW spheres, and another division would give other shares.", "caution": "Some of these results are doubtful; see the notes after them.", "zero_of_the_shifts": "The blank only adds HfO₂ to HfO₂, which should shift nothing, yet its vacuum step lies 0.21 ± 0.05 V from that of the stack with no layer, for an unknown cause. So the zero of these shifts is unsure by about that much, and those from the blank were mostly more negative than the measured ones.", "threshold_shift_of_all_cells_V": {"mean": -0.305, "standard_error": 0.072, "cells": 127, "mean_from_the_stack_with_no_layer": -0.09}, "r2SCAN": {"vacuum_step_hafnia_less_silica_eV": -1.271, "slab_gap_eV": 4.033, "highest_filled_state_shares": {"O": 0.95, "Si": 0.0, "Hf": 0.02, "Gd": 0.0, "Dy": 0.02}, "lowest_empty_state_shares": {"O": 0.14, "Si": 0.0, "Hf": 0.86, "Gd": 0.0, "Dy": 0.0}, "threshold_shift_V": -0.325, "largest_force_left_eV_per_angstrom": 0.098, "dopants": {"Dy": {"effective_coordination_number": 5.09, "oxygen_bond_angstrom": 2.231, "share_of_its_oxygens_on_Si": 0.45, "share_of_its_oxygens_on_Hf": 0.73}, "Gd": {"effective_coordination_number": 4.98, "oxygen_bond_angstrom": 2.293, "share_of_its_oxygens_on_Si": 0.78, "share_of_its_oxygens_on_Hf": 0.44}}, "Si_O_Si_bridges": 41, "oxygens_on_one_Si": 15, "O_O_bonds": 0}, "structure_from_the_learned_potentials": {"cell_angstrom": [10.5, 10.5, 28.0], "elements": "O O Si O O O O O O Si Si O Si Si Si O O O Si O O O Si O O O Si Si O O Si O O O Si O Si O O Si O O O O O Si O Si O Si Si O O Si Si Si O O O O O Si O O O O Si Si O O O O Hf O O Hf Hf O O Hf O O O Hf O O O O O O O O O Hf O O O Hf Hf O O Hf O Hf O O Hf O Hf O Hf O O O Hf O Hf Hf O O O O O Hf Hf O Hf Hf Hf Hf O O O O O O Hf O O O O Hf O O Gd O O O O O O Dy Gd Dy", "tags": "0111101110000010111110111110000101101110001000100110001101101110110101012112212111112221121122221122211112222121211112222211211211111122112222221111111111", "positions_angstrom": [[4.499, 5.243, 8.209], [9.89, 2.846, 9.586], [3.846, 5.964, 15.408], [3.558, 4.832, 14.235], [0.94, 1.536, 12.063], [5.368, 9.921, 8.039], [5.518, 5.461, 15.463], [8.927, 1.903, 11.803], [0.875, 7.755, 10.144], [0.792, 3.009, 8.859], [7.914, 2.068, 6.585], [8.447, 5.785, 8.718], [2.76, 0.124, 5.845], [0.438, 2.083, 6.074], [7.89, 5.817, 10.311], [2.792, 8.955, 5.431], [0.695, 7.38, 12.578], [6.277, 5.691, 10.218], [7.829, 7.598, 12.842], [5.327, 8.798, 14.833], [1.876, 3.024, 10.065], [0.823, 3.657, 5.69], [2.324, 3.939, 13.737], [3.331, 1.057, 11.008], [8.978, 7.816, 14.014], [5.863, 1.053, 10.058], [2.277, 2.159, 11.401], [3.788, 9.513, 8.232], [1.086, 4.467, 8.14], [6.609, 2.054, 5.58], [2.963, 7.455, 6.262], [6.858, 6.498, 13.569], [4.731, 3.863, 5.955], [6.307, 2.682, 12.312], [4.77, 5.108, 9.832], [4.02, 1.155, 5.426], [0.753, 8.61, 11.495], [10.079, 9.796, 11.525], [4.613, 9.76, 12.416], [8.201, 5.135, 7.261], [9.337, 1.757, 5.832], [6.716, 5.608, 6.692], [8.809, 4.652, 11.113], [8.079, 3.522, 7.289], [2.84, 0.066, 7.464], [6.01, 0.874, 8.454], [4.804, 3.526, 10.236], [5.057, 2.26, 6.112], [9.622, 5.495, 6.491], [8.733, 3.079, 10.652], [5.981, 2.549, 10.77], [3.342, 8.028, 7.739], [1.396, 0.926, 5.384], [5.08, 5.308, 6.68], [3.488, 9.97, 11.305], [6.997, 6.106, 15.143], [7.493, 1.018, 7.776], [2.933, 3.084, 12.519], [2.102, 9.425, 11.907], [1.676, 6.366, 6.279], [3.548, 5.806, 10.593], [5.793, 9.655, 13.532], [7.326, 3.01, 9.921], [4.261, 6.503, 5.881], [3.664, 9.356, 9.834], [8.241, 7.064, 11.329], [0.707, 5.04, 6.628], [10.045, 0.739, 12.255], [0.707, 1.94, 7.656], [1.101, 4.802, 13.11], [5.08, 1.998, 7.725], [7.011, 8.959, 12.679], [8.952, 4.736, 21.077], [5.481, 10.147, 18.942], [4.094, 7.295, 16.531], [3.7, 2.149, 22.182], [7.2, 2.15, 22.184], [3.556, 5.003, 16.796], [5.449, 6.098, 22.557], [2.22, 8.479, 16.264], [1.903, 0.081, 18.925], [7.11, 7.316, 16.305], [7.158, 10.053, 16.893], [0.5, 1.213, 15.323], [0.196, 8.872, 20.801], [8.953, 3.294, 22.606], [3.7, 8.872, 20.798], [0.212, 4.951, 16.769], [5.668, 2.124, 18.497], [3.704, 6.15, 20.598], [7.101, 4.832, 17.476], [0.306, 7.648, 16.324], [7.194, 8.87, 20.799], [8.945, 9.984, 21.084], [7.198, 6.152, 20.598], [8.946, 0.85, 22.556], [1.936, 4.885, 18.868], [0.197, 6.389, 18.291], [5.448, 9.988, 21.087], [7.205, 3.622, 20.79], [1.949, 3.291, 22.6], [10.48, 0.826, 18.511], [10.084, 0.025, 16.698], [5.406, 3.656, 17.236], [9.015, 7.554, 18.187], [0.2, 6.152, 20.597], [5.453, 4.738, 21.075], [5.449, 0.853, 22.563], [0.197, 7.395, 22.187], [8.89, 10.192, 19.048], [3.699, 7.396, 22.187], [3.516, 2.5, 17.388], [8.944, 8.54, 22.611], [5.126, 4.854, 18.942], [8.758, 3.763, 16.834], [2.038, 7.465, 18.223], [7.384, 6.458, 18.525], [0.198, 2.148, 22.18], [1.948, 6.096, 22.553], [3.702, 3.62, 20.788], [1.948, 0.849, 22.554], [0.196, 0.901, 20.597], [9.437, 2.637, 15.344], [7.246, 0.852, 18.445], [7.195, 7.396, 22.188], [9.11, 5.072, 18.909], [1.913, 3.765, 17.115], [1.948, 9.983, 21.082], [5.524, 8.843, 16.854], [3.797, 6.371, 18.49], [5.575, 7.475, 18.53], [8.806, 2.19, 18.23], [0.834, 2.15, 17.276], [6.872, 2.813, 16.113], [3.706, 0.901, 20.599], [1.948, 8.539, 22.609], [3.809, 0.795, 18.461], [1.802, 3.032, 15.02], [7.196, 0.902, 20.6], [0.2, 3.621, 20.786], [5.445, 8.543, 22.616], [1.952, 4.735, 21.075], [8.949, 6.098, 22.555], [5.451, 3.296, 22.602], [0.151, 6.346, 14.432], [2.427, 6.849, 15.0], [9.726, 0.577, 13.827], [6.379, 0.508, 14.118], [1.698, 10.092, 15.228], [3.748, 9.831, 17.056], [8.384, 5.24, 15.248], [7.547, 2.16, 14.022], [1.501, 5.892, 11.005], [8.896, 8.78, 16.148]]}, "structure_after_r2SCAN": {"cell_angstrom": [10.5, 10.5, 28.0], "elements": "O O Si O O O O O O Si Si O Si Si Si O O O Si O O O Si O O O Si Si O O Si O O O Si O Si O O Si O O O O O Si O Si O Si Si O O Si Si Si O O O O O Si O O O O Si Si O O O O Hf O O Hf Hf O O Hf O O O Hf O O O O O O O O O Hf O O O Hf Hf O O Hf O Hf O O Hf O Hf O Hf O O O Hf O Hf Hf O O O O O Hf Hf O Hf Hf Hf Hf O O O O O O Hf O O O O Hf O O Gd O O O O O O Dy Gd Dy", "tags": "0111101110000010111110111110000101101110001000100110001101101110110101012112212111112221121122221122211112222121211112222211211211111122112222221111111111", "positions_angstrom": [[4.499, 5.243, 8.209], [9.851, 3.002, 9.524], [3.74, 6.113, 15.07], [3.512, 5.002, 13.872], [0.842, 1.542, 12.169], [5.368, 9.921, 8.039], [5.409, 5.562, 15.201], [8.85, 1.938, 11.632], [0.785, 7.878, 9.816], [0.792, 3.009, 8.859], [7.914, 2.068, 6.585], [8.447, 5.785, 8.718], [2.76, 0.124, 5.845], [0.438, 2.083, 6.074], [7.804, 5.872, 10.254], [2.792, 8.955, 5.431], [0.406, 7.341, 12.202], [6.199, 5.736, 10.188], [7.699, 7.764, 12.609], [5.306, 8.839, 14.602], [1.798, 3.032, 10.103], [0.823, 3.657, 5.69], [2.304, 4.053, 13.442], [3.09, 0.967, 10.812], [8.851, 7.936, 13.768], [5.837, 1.101, 10.056], [2.177, 2.104, 11.393], [3.788, 9.513, 8.232], [1.086, 4.467, 8.14], [6.609, 2.054, 5.58], [2.963, 7.455, 6.262], [6.703, 6.668, 13.302], [4.731, 3.863, 5.955], [6.342, 2.866, 12.193], [4.7, 5.146, 9.823], [4.02, 1.155, 5.426], [0.581, 8.628, 11.215], [9.964, 9.874, 11.285], [4.41, 9.787, 12.347], [8.201, 5.135, 7.261], [9.337, 1.757, 5.832], [6.716, 5.608, 6.692], [8.681, 4.714, 11.105], [8.079, 3.522, 7.289], [2.84, 0.066, 7.464], [6.01, 0.874, 8.454], [4.717, 3.56, 10.203], [5.057, 2.26, 6.112], [9.622, 5.495, 6.491], [8.647, 3.167, 10.555], [5.945, 2.633, 10.681], [3.342, 8.028, 7.739], [1.396, 0.926, 5.384], [5.08, 5.308, 6.68], [3.315, 9.915, 11.22], [6.869, 6.225, 14.858], [7.493, 1.018, 7.776], [2.971, 2.958, 12.468], [1.926, 9.35, 11.781], [1.676, 6.366, 6.279], [3.456, 5.85, 10.534], [5.675, 9.766, 13.339], [7.26, 3.09, 9.778], [4.261, 6.503, 5.881], [3.658, 9.271, 9.811], [8.151, 7.204, 11.131], [0.707, 5.04, 6.628], [9.898, 0.751, 12.122], [0.707, 1.94, 7.656], [1.094, 4.839, 12.708], [5.08, 1.998, 7.725], [6.909, 9.148, 12.437], [8.81, 4.898, 20.663], [5.358, 10.294, 18.529], [3.976, 7.439, 16.199], [3.559, 2.312, 21.768], [7.059, 2.312, 21.77], [3.398, 5.149, 16.437], [5.308, 6.261, 22.144], [2.106, 8.622, 15.893], [1.778, 0.202, 18.537], [7.018, 7.412, 16.037], [7.038, 10.193, 16.535], [0.409, 1.378, 14.98], [0.055, 9.035, 20.387], [8.812, 3.456, 22.192], [3.558, 9.034, 20.384], [0.105, 5.103, 16.417], [5.495, 2.26, 18.194], [3.563, 6.312, 20.185], [6.978, 4.927, 17.172], [0.202, 7.789, 15.973], [7.053, 9.033, 20.386], [8.803, 10.147, 20.67], [7.057, 6.314, 20.185], [8.804, 1.012, 22.143], [1.808, 5.06, 18.502], [0.094, 6.567, 17.912], [5.306, 10.151, 20.673], [7.063, 3.784, 20.377], [1.808, 3.454, 22.186], [10.353, 0.953, 18.13], [9.974, 0.191, 16.325], [5.275, 3.775, 16.922], [8.916, 7.704, 17.842], [0.059, 6.315, 20.184], [5.311, 4.9, 20.662], [5.307, 1.016, 22.149], [0.056, 7.558, 21.773], [8.73, 10.364, 18.645], [3.557, 7.558, 21.773], [3.397, 2.645, 17.022], [8.803, 8.702, 22.198], [4.964, 4.982, 18.55], [8.669, 3.918, 16.564], [1.924, 7.622, 17.855], [7.276, 6.606, 18.131], [0.057, 2.311, 21.767], [1.806, 6.259, 22.14], [3.561, 3.783, 20.375], [1.807, 1.012, 22.14], [0.055, 1.064, 20.184], [9.386, 2.808, 15.046], [7.122, 1.066, 18.013], [7.053, 7.558, 21.774], [9.0, 5.224, 18.497], [1.788, 3.903, 16.78], [1.806, 10.146, 20.668], [5.409, 8.984, 16.6], [3.651, 6.508, 18.112], [5.451, 7.592, 18.199], [8.735, 2.348, 17.915], [0.745, 2.275, 16.941], [6.828, 2.813, 15.961], [3.565, 1.064, 20.186], [1.807, 8.701, 22.196], [3.674, 0.934, 18.068], [1.698, 3.256, 14.758], [7.054, 1.064, 20.187], [0.059, 3.784, 20.373], [5.304, 8.705, 22.202], [1.811, 4.898, 20.662], [8.807, 6.261, 22.142], [5.31, 3.458, 22.188], [-0.004, 6.352, 14.122], [2.314, 6.991, 14.648], [9.468, 0.567, 13.669], [6.133, 0.667, 13.905], [1.593, 10.258, 14.897], [3.628, 9.962, 16.684], [8.236, 5.326, 14.941], [7.482, 2.196, 13.869], [1.35, 5.912, 10.607], [8.796, 8.944, 15.813]]}, "notes_on_the_results": {"known_limit": "Where our DFT code holds a lanthanide's 4f shell in the core, it uses pslibrary's PAW files with an added f projector. That projector was set by agreement with VASP, so a repeat in VASP isn't wholly independent. "}, "run_times": ["melt and quench of 2 cells with the learned potential PET-MAD, 64 runs (154 atoms): 1,922 to 4,210 s each on 4 vCPUs (AMD EPYC, Intel Xeon).", "r²SCAN relaxation in VASP, 128 runs (154 atoms): 624 to 10,352 s each on 16 vCPUs (AMD EPYC, Intel Xeon).", "HSE06 single point in VASP, 4 runs (154 atoms): 999 to 1,909 s each on 16 vCPUs (AMD EPYC, Intel Xeon)."]}